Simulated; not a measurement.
{"step": "Si–O + H₂ → Si–H + H–O", "site": "one of the stack's own Si–O bonds", "place": "0.6 Å into the Si₀.₇₅Ge₀.₂₅ from interface 1, strained Si₀.₇₅Ge₀.₂₅(001) under SiO₂", "stack": "SiO₂ on strained Si₀.₇₅Ge₀.₂₅(001)", "series": ["the reactions of one bond (at Si104–O144, one of the stack's own Si–O bonds) in a stack of SiO₂ on strained Si₀.₇₅Ge₀.₂₅(001), by the reagent", "the step X–Y + H₂ → X–H + H–Y (X and Y are the bond's own atoms), at the bonds of one interface in a stack of SiO₂ on strained Si₀.₇₅Ge₀.₂₅(001), at interface 1, strained Si₀.₇₅Ge₀.₂₅(001) under SiO₂"], "model": "The clean cell has 208 atoms and is 10.9 × 10.9 Å in the plane. It repeats 18 Å of Si₀.₇₅Ge₀.₂₅ and 12 Å of amorphous SiO₂, with no vacuum. In the plane the Si₀.₇₅Ge₀.₂₅ has r²SCAN's lattice constant of Si (a = 5.444 Å). The alloy is ordered, but its atoms that bond to the film's anions are all Si, and so are those that bear H. Its band edges are those of a 16-atom cell of another order, which in r²SCAN lay within 0.06 eV (about 10% of the gap) of the mean of six random 64-atom ones. The film is one small, fully bonded network of about 2.2 g/cm³, which stands in for the glass. The channel's atoms with one, two and three bonds to O number 2, 5 and 2 at interface 1, and 2, 5 and 0 at interface 2. The cell has the bonds of a model of SiO₂ on Si(001). That is one of 48 networks that were annealed by switching bonds under a model of springs, with six H atoms on chosen sorts of site. The learned potential PET-MAD relaxed the lowest, and r²SCAN chose among eight for a low energy, a clean gap, a small field in the channel and a usual density. The cell was aged until 47 anneals and pushes with PET-MAD proposed nothing that r²SCAN put 0.01 eV lower. r²SCAN then relaxed its atoms and its period. A real interface has many local structures, and this is only one. The disorder of so small a cell leaves a built-in field of about 0.5 V/nm in the film, in HSE06, which shifts its levels with depth. The alloy's order has two planes of pure Si and two of half Ge in turn, which a trend with depth will follow. The three planes beside interface 2 have no Ge.", "method": "Plane-wave PAW DFT in our DFT code, with waves that fade out about a cutoff of 510 eV and end at 561, the one k-point (¼, ¼, ¼) and 0.01 eV of Gaussian smearing. A model of springs sketched routes for this step, with its possible partners and the sides from which they meet. A learned potential followed those, and proposed 2 routes. The meta-GGA r²SCAN took a single point at each one's top, and relaxed the ends of each, with all atoms free in a fixed lattice. It ran a climbing-image nudged elastic band of five inner images on 2 of them, and the one with about the lowest top is given, with a preference for the named bonds and for low ends. The screened hybrid HSE06 then relaxed that route's ends and band again. The values in the double range-separated hybrid HISS are single points on HSE06's structures. The values in r²SCAN+rVV10 and the GGA RPBE are single points on r²SCAN's structures. The periodic images of each stage's fitted dipole are removed by this study's own model of layered dielectrics. Every functional's start, top and end were solved with a search for lower electronic states. This is one step at one site of one model, and another mechanism can be lower. The energies have no vibrations, tunnelling or temperature.", "known_errors": "Against 10 measured activation energies of H₂'s reaction with dangling bonds and of the H's loss, with zero-point terms, HSE06 was 0.35 eV off on average (16% of their size). That missed our marks, but beat predicting no change between like cases. The others' mean misses were: HISS 0.36 eV (17%), r²SCAN 0.39 eV (18%). At the Si and Ge of a channel, its barriers counted from H₂ in the gas were on average 0.33 eV too low (21%), and its energies to free an H atom 0.48 eV too high (18%). Some of the measured barriers count from H₂ dissolved in the oxide, which could move that first error by 0.1 eV (6%) either way. Those are all in Si, SiGe, SiC or SiO₂, and no other material's, passivant's or step's energy was checked. In 162 cases drawn at random, a wider search from another seed found a top over 0.1 eV lower in r²SCAN for 11, by up to 1.05 eV (65% of its barrier). In 124 cases, VASP's r²SCAN barrier on the same structures differed by 0.01 eV on average (0.9%).", "notes": ["In r²SCAN another route's start, with the reactants placed otherwise, lies 0.15 eV under this one's, so the barrier from there is that much higher."], "conventions": "The reaction energy is the end's less the start's. Each is this route's own local minimum, with the reactants or the products side by side, and their lowest form can lie well under it. Atoms keep their numbers in the clean stack, but for added ones and the site's own H, which follow those, and z runs across the layers. Each near atom is given in one periodic image, so a bond may cross the cell's edge. An IAO charge is an atom's charge in our DFT code's intrinsic atomic orbitals.", "bonds_in_HSE06": {"broken": ["Si104–O144", "H209–H210"], "formed": ["Si104–H209", "O144–H210"]}, "barrier_eV": {"HSE06": 2.26, "HISS": 2.44, "r²SCAN": 2.35, "r²SCAN+rVV10": 2.35, "RPBE": 2.22}, "reverse_barrier_eV": {"HSE06": 0.68, "HISS": 0.8, "r²SCAN": 0.6, "r²SCAN+rVV10": 0.6, "RPBE": 0.52}, "reaction_energy_eV": {"HSE06": 1.58, "HISS": 1.64, "r²SCAN": 1.75, "r²SCAN+rVV10": 1.75, "RPBE": 1.7}, "eV over the neutral site alone and H₂ in the gas": {"start": {"HSE06": 0.32, "HISS": 0.28, "r²SCAN": 0.23, "r²SCAN+rVV10": 0.12, "RPBE": 0.57}, "top": {"HSE06": 2.57, "HISS": 2.71, "r²SCAN": 2.57, "r²SCAN+rVV10": 2.47, "RPBE": 2.79}, "end": {"HSE06": 1.9, "HISS": 1.91, "r²SCAN": 1.97, "r²SCAN+rVV10": 1.87, "RPBE": 2.27}}, "agreement_of_the_functionals": {"spread_of_the_barrier": "0.22 eV, or 10% of HSE06's barrier", "all_give_the_reaction_energy_one_sign": true}, "paths": {"HSE06": {"distance_along_it_angstrom": [0.0, 0.96, 1.97, 3.75, 4.84, 6.02, 7.3], "uncorrected_energy_eV": [0.0, 0.05, 0.01, 0.54, 2.26, 1.76, 1.58], "lengths_angstrom": {"Si104–O144": [1.65, 1.65, 1.66, 1.67, 1.86, 2.22, 2.39], "Si104–H209": [3.8, 3.15, 3.61, 2.45, 1.74, 1.51, 1.48], "O144–H210": [2.94, 3.61, 2.73, 2.04, 1.11, 0.97, 0.97], "H209–H210": [0.74, 0.74, 0.74, 0.74, 1.14, 1.78, 1.99]}}, "r²SCAN": {"distance_along_it_angstrom": [0.0, 0.88, 1.75, 2.59, 3.36, 4.45, 5.74], "uncorrected_energy_eV": [0.0, 0.08, 0.34, 0.94, 2.35, 1.91, 1.75], "lengths_angstrom": {"Si104–O144": [1.66, 1.66, 1.67, 1.7, 1.87, 2.2, 2.39], "Si104–H209": [3.8, 3.31, 2.72, 2.21, 1.73, 1.51, 1.48], "O144–H210": [2.92, 2.42, 2.18, 1.81, 1.11, 0.97, 0.97], "H209–H210": [0.74, 0.74, 0.74, 0.75, 1.16, 1.79, 1.97]}}}, "hydrogen's_vibrations_in_r²SCAN": {"moving_atoms_with_all_others_held": ["H209", "H210"], "harmonic_modes_per_cm": {"start": [343, 378, 439, 473, 514, 4415], "top": ["953i", 672, 1093, 1148, 1548, 1962], "end": [358, 517, 992, 1156, 2128, 3593], "H₂ in the gas": [4437]}, "zero_point_energy_to_add_eV": {"barrier": {"H": -0.009, "D": -0.006}, "top_over_H₂_in_the_gas": {"H": 0.12, "D": 0.09}, "reverse_barrier": {"H": -0.144, "D": -0.102}, "reaction_energy": {"H": 0.135, "D": 0.096}}}, "rates": {"about": "Estimates as (kT/h) exp(−barrier/kT), with any zero-point term above, and with no entropy or tunnelling. They are for atoms that already lie as at that end, so the supply of a reactant isn't in them. A barrier under 0.15 eV has none, nor has a path with no top between its ends, or an end that is held or that lies over a dip. The isotope ratio is from the harmonic partition functions of the modes above. An error of 0.1 eV is a factor of 18 at 125 °C, and of 6 at 400 °C.", "forward at 125 °C": {"log10_per_second": {"HSE06": -15.6, "HISS": -17.9, "r²SCAN": -16.7, "r²SCAN+rVV10": -16.7, "RPBE": -15.1}, "spread_in_decades": 2.8, "rate_over_that_with_D_for_every_moving_H": 2.0}, "forward at 400 °C": {"log10_per_second": {"HSE06": -3.7, "HISS": -5.1, "r²SCAN": -4.4, "r²SCAN+rVV10": -4.4, "RPBE": -3.4}, "spread_in_decades": 1.7, "rate_over_that_with_D_for_every_moving_H": 2.0}, "reverse at 125 °C": {"log10_per_second": {"HSE06": 6.1, "HISS": 4.6, "r²SCAN": 7.1, "r²SCAN+rVV10": 7.1, "RPBE": 8.2}, "spread_in_decades": 3.6, "rate_over_that_with_D_for_every_moving_H": 4.3}, "reverse at 400 °C": {"log10_per_second": {"HSE06": 9.1, "HISS": 8.2, "r²SCAN": 9.7, "r²SCAN+rVV10": 9.7, "RPBE": 10.3}, "spread_in_decades": 2.1, "rate_over_that_with_D_for_every_moving_H": 2.6}}, "electrons_in_HSE06": {"gap of Si₀.₇₅Ge₀.₂₅, eV": 0.91, "start": {"iao_charges": {"H209": 0.01, "H210": 0.0, "Si104": 1.02, "O144": -0.89}}, "top": {"iao_charges": {"H209": -0.26, "H210": 0.33, "Si104": 0.9, "O144": -0.79}}, "end": {"iao_charges": {"H209": -0.15, "H210": 0.4, "Si104": 0.66, "O144": -0.82}}}, "ends_in_HSE06": {"start": [{"atom": "H209", "bonds_angstrom": {"H210": 0.742}}, {"atom": "H210", "bonds_angstrom": {"H209": 0.742}}, {"atom": "Si104", "bonds_angstrom": {"O196": 1.637, "O144": 1.653, "Si96": 2.304, "Si89": 2.327}, "bond_angles_degrees": [105.5, 107.3, 107.8, 109.2, 109.4, 117.5]}, {"atom": "O144", "bonds_angstrom": {"Si101": 1.645, "Si104": 1.653}, "bond_angles_degrees": [142.0]}], "end": [{"atom": "H209", "bonds_angstrom": {"Si104": 1.481}}, {"atom": "H210", "bonds_angstrom": {"O144": 0.965}}, {"atom": "Si104", "bonds_angstrom": {"H209": 1.481, "O196": 1.674, "Si96": 2.324, "Si89": 2.338}, "bond_angles_degrees": [93.6, 98.4, 101.0, 110.4, 124.1, 125.1]}, {"atom": "O144", "bonds_angstrom": {"H210": 0.965, "Si101": 1.65}, "bond_angles_degrees": [111.3]}]}, "near_atoms_in_HSE06_angstrom": {"start": {"H210": [-0.07, -1.34, 1.42], "O144": [0.33, 0.66, -0.7], "H209": [0.06, -1.67, 2.07], "Si104": [1.37, -0.48, -1.29], "O174": [-2.23, -0.3, 1.1], "Si101": [-0.74, 1.81, -1.19], "O196": [2.02, -1.27, -0.01], "O171": [-1.23, 2.66, 0.11], "Si105": [-2.74, -1.64, 0.28], "Si96": [0.21, -2.03, -2.54], "O173": [1.31, 1.89, 2.41], "Ge103": [-1.12, -3.05, -0.82], "O169": [-0.98, 0.67, 3.18], "Ge93": [-2.47, 0.68, -2.44], "Si135": [-2.41, 0.21, 2.63], "Si122": [0.55, 0.98, 3.53], "O197": [3.15, 1.91, 0.44], "O179": [1.36, -0.42, 3.64], "Si131": [2.59, -2.54, 0.82], "Si89": [2.85, 0.53, -2.78], "Si138": [2.89, 1.94, 2.03], "O191": [1.54, -3.79, 0.85], "Si125": [-0.03, -4.22, 1.05], "Si94": [0.32, 3.3, -2.65], "O204": [2.95, -2.02, 2.31], "Si134": [2.91, -0.74, 3.29], "O192": [3.57, 0.59, 2.64], "O201": [-0.26, -3.98, 2.66]}, "top, those over 0.1 Å from the start": {"H210": [0.0, 0.0, 0.0], "O144": [0.36, 0.83, -0.65], "H209": [0.23, -1.12, 0.09], "Si104": [1.37, -0.65, -1.14], "O174": [-2.13, -0.34, 1.12], "Si101": [-0.78, 1.95, -1.25], "O196": [2.49, -1.33, -0.15], "O179": [1.32, -0.51, 3.51], "Si131": [2.74, -2.6, 0.83], "Si89": [2.75, 0.48, -2.7], "O204": [3.05, -2.05, 2.32], "O201": [-0.27, -3.86, 2.65]}, "end, those over 0.1 Å from the start": {"H210": [-0.33, 0.46, 0.06], "O144": [0.01, 0.84, -0.76], "H209": [1.47, -0.35, 0.29], "Si104": [1.73, -0.78, -1.11], "O174": [-2.03, -0.39, 1.14], "Si101": [-0.99, 2.03, -1.33], "O196": [2.69, -2.07, -0.64], "O171": [-1.44, 2.79, 0.02], "Si96": [0.24, -1.95, -2.45], "Ge93": [-2.58, 0.73, -2.52], "O179": [1.3, -0.55, 3.42], "Si131": [2.82, -2.9, 0.75], "O191": [1.59, -3.94, 0.94], "O204": [3.0, -2.0, 2.07], "Si134": [2.88, -0.8, 3.14], "O201": [-0.28, -3.88, 2.67]}}, "other_routes_in_r²SCAN": ["Its top lies 0.06 eV over the given one's."], "run_times": ["r²SCAN relaxation in our DFT code (208 atoms): 37 s on 16 vCPUs (AMD EPYC).", "r²SCAN single point with a search for lower states in our DFT code, 4 runs (208 to 210 atoms): 97 to 412 s each on 16 vCPUs (AMD EPYC, Intel Xeon).", "sketches of the reaction's routes from a model of springs: 4 s on 2 vCPUs (AMD EPYC).", "searches for saddles and their ends with a learned potential, and not DFT (210 atoms): 97 s on one shared H100.", "r²SCAN single point in our DFT code, 2 runs (210 atoms): 31 to 60 s each on 16 vCPUs (AMD EPYC, Intel Xeon).", "r²SCAN relaxation of a reaction's end in our DFT code, 4 runs (210 atoms): 71 to 274 s each on 16 vCPUs (AMD EPYC, Intel Xeon).", "r²SCAN elastic band in our DFT code, 2 runs (210 atoms): 1,034 to 1,310 s each on 16 vCPUs (AMD EPYC, AMD EPYC 9755).", "HSE06 relaxation in our DFT code (208 atoms): 221 s on 16 vCPUs (AMD EPYC).", "HSE06 single point with a search for lower states in our DFT code, 4 runs (208 to 210 atoms): 30 to 34 s each on one H100.", "HSE06 relaxation of a reaction's end in our DFT code, 2 runs (210 atoms): 439 to 805 s each on 16 vCPUs (AMD EPYC 9755, Intel Xeon).", "HSE06 elastic band in our DFT code (210 atoms): 2,885 s on 32 vCPUs (AMD EPYC).", "HISS single point with a search for lower states in our DFT code, 3 runs (210 atoms): 44 to 45 s each on one H100.", "HISS single point with a search for lower states in our DFT code (208 atoms): 58 s on one H200.", "RPBE single point with a search for lower states in our DFT code, 4 runs (208 to 210 atoms): 51 to 85 s each on 16 vCPUs (AMD EPYC, Intel Xeon 6975P-C).", "r²SCAN+rVV10 single point with a search for lower states in our DFT code, 4 runs (208 to 210 atoms): 75 to 165 s each on 16 vCPUs (AMD EPYC, Intel Xeon).", "r²SCAN displacements of hydrogen in our DFT code, 3 runs (210 atoms): 219 to 508 s each on 16 vCPUs (AMD EPYC, Intel Xeon)."]}